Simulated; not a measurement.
{"formula": "NH6AsO4", "space_group": "I-42d", "property": "relaxed structure and ground state", "method": {"name": "r²SCAN", "program": "VASP 6.6.1", "in_general": "The crystal is relaxed with density functional theory in VASP, a plane-wave PAW code, using r²SCAN, a meta-GGA functional, with spin. DFT starts from a learned potential's guess (PET-MAD or PET-OMat) where that lies near the starting structure, and from the starting structure too where the guess goes far. A few collinear magnetic orders are tried wherever a moment survives, and the relaxation keeps the starting symmetry unless such an order lowers it. All this is at 0 K, for perfectly ordered crystals, without zero-point energy, spin–orbit coupling, a Hubbard U or long-range dispersion forces. VASP gives the energies, forces and stresses, and our own optimiser moves the atoms and the cell, with the stress corrected for the finite cutoff.", "caveats": ["In the real crystal, the H of each of the shortest hydrogen bonds lies in one of two places at random. Here it lies midway between them."]}, "structure": {"cell": {"a": 7.581, "c": 7.803}, "sites": [["N", "4a", 0, 0, 0], ["H", "8d", 0.3449, 0.25, 0.125], ["H", "16e", 0.0194, 0.6106, 0.3245], ["As", "4b", 0, 0, 0.5], ["O", "16e", 0.0914, 0.6608, 0.8717]], "relaxed_in": "r²SCAN", "starting_structure": "a calculated one from the Materials Project", "before_relaxation": {"space_group": "I-42d", "cell": {"a": 7.633, "c": 8.01}, "sites": [["N", "4a", 0, 0, 0], ["H", "8d", 0.3428, 0.25, 0.125], ["H", "16e", 0.0155, 0.6114, 0.323], ["As", "4b", 0, 0, 0.5], ["O", "16e", 0.0913, 0.6644, 0.8693]]}}, "values": {"volume_Å3_per_atom": 9.34, "density_g_per_cm3": 2.35, "formation_energy_eV_per_atom": -0.927, "cohesive_energy_eV_per_atom": 3.66, "band_gap_eV": 5.02, "least_direct_gap_eV": 5.11, "magnetic_order": "none"}, "notes_on_the_results": {"notes": ["Relaxed NH₆AsO₄: space group I-42d, 24 atoms in the primitive cell, 9.34 Å³ per atom, 2.35 g/cm³", "Neighbours: N has 4 H at 1.03 Å. H1 has 2 O at 1.20 Å (176° apart). H2 has 1 N at 1.03 Å, and faces 1 O at 1.87 Å (N–H···O 158°). As has 4 O at 1.69 Å [AsO₄ tetrahedron]. O has 1 H at 1.20 Å and 1 As at 1.69 Å.", "Formation energy: −0.927 eV per atom, from N₂ molecules, H₂ molecules, black As (space group Cmce, not its usual form) and O₂ molecules.", "Magnetism: no moments survive from a start with parallel spins.", "Band gap (r²SCAN): 5.02 eV, indirect, from a point near k = (0.38, 0.38, 0.01) to Γ. The least direct gap is 5.11 eV, at Γ. Here k is in the reciprocal axes of the conventional cell."]}, "run_times": {"this_calculation": ["VASP, r²SCAN single point (24 atoms, 3×3×3 k-mesh, spin-polarised, light settings): 2.7 min on 4 vCPUs (AMD EPYC).", "The learned potential PET-OMat, finite-difference Hessian to precondition DFT's relaxation, 2 runs (24 atoms): 11 to 15 s each on 4 vCPUs (Intel Xeon).", "VASP, r²SCAN relaxation (24 atoms, 3×3×3 k-mesh, 3 steps): 5.7 min on 4 vCPUs (AMD EPYC).", "VASP, r²SCAN relaxation (24 atoms, 5×5×5 k-mesh, 3 steps): 4.7 min on 16 vCPUs (AMD EPYC).", "VASP, r²SCAN single point with band energies (24 atoms, 45 k-points, bands at 51 k-points): 6.7 min on 4 vCPUs (AMD EPYC).", "Together these used 2.3 vCPU-hours."]}}